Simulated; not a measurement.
{"formula": "Mg2Rh5SnSi2", "space_group": "P4/mbm", "property": "Mössbauer parameters", "of": {"nucleus": "119Sn"}, "method": {"name": "r²SCAN", "program": "dft", "known_error": "In our tests its isomer shifts missed 27 measured ones by 0.12 mm/s on average, and its splittings were typically a quarter off, and too large for tin(II)."}, "notes": ["The parameters are for atoms at rest. Velocities are for the γ ray of 23.87 keV. The splitting has the sign of eQVzz, for the excited level's tabulated quadrupole moment Q of −132 mb (Stone, IAEA, INDC(NDS)-0833, 2021).", "The isomer shift is against CaSnO₃ or SnO₂, from the density at the nucleus by a straight line that is fitted to the measured shifts of 27 sites. How well it ranks similar crystals hasn't been tested.", "Spin–orbit coupling is left out, which can move the gradients at and beside Sn. In our tests it moved some heavy elements' by next to nothing, and Bi's in Bi₂Se₃ by over half."], "values": {"sites": {"Sn": {"isomer_shift_mm_per_s": 1.48, "quadrupole_splitting_mm_per_s": -0.48, "Vzz_1e21_V_per_m2": 5.74, "asymmetry": 0, "Vzz_axis": "along c"}}}, "structure": {"cell": {"a": 9.524, "c": 3.366}, "sites": [["Mg", "4g", 0.1721, 0.6721, 0], ["Rh", "2c", 0, 0.5, 0.5], ["Rh", "8j", 0.0743, 0.211, 0.5], ["Sn", "2a", 0, 0, 0], ["Si", "4g", 0.3737, 0.8737, 0]], "relaxed_in": "r²SCAN", "starting_structure": "a calculated one from the Alexandria database"}, "ground_state": {"method": "r²SCAN", "program": "dft", "energy_above_hull_meV_per_atom": 12, "magnetic_order": "none"}, "notes_on_the_results": {"notes": ["By Löwdin's projections, Sn's valence shell holds 1.35 s and 2.87 p electrons, of which the p orbital along the axis of Vzz holds 0.85 electrons, and the two across it 1.01 each on average. These counts move charge from anions to cations, so they compare only between sites with like neighbours, and to about 0.03 electron. In our tests an imbalance of under 0.2 electron followed the gradient poorly. In a few test crystals an s electron was worth about +3.6 mm/s of shift, and a p electron −0.4."]}, "run_times": {"this_property": ["r²SCAN single point with electric field gradients, 2 runs (20 atoms): 16 s (600 k-points) and 30 s (288 k-points) on 16 vCPUs.", "r²SCAN single point (20 atoms, 288 k-points): 25 s on 16 vCPUs (Intel Xeon).", "Together these used 19 vCPU-minutes."]}}